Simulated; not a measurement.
{"formula": "GdBrF2", "space_group": "R-3m", "property": "relaxed structure and formation energy", "method": {"name": "r²SCAN+rVV10", "program": "dft", "known_error": "On layered crystals in our tests, it missed measured formation enthalpies by 0.08 eV per atom and volumes by 1.9% on average; but in 131 F-rich crystals, r²SCAN+rVV10, mostly without a U, made every volume smaller than the measured one, by 6% on average. Its competing phases and elements may have used any of our builds. Put on one zero, their energies agreed within 0.13 meV per atom in nine of ten, but about one magnetic run in fifty ended in another state."}, "notes": ["A learned potential took the relaxation's first steps, and DFT finished it. No distortion of lower symmetry was looked for, except any that an order of spins or orbitals brings, so the crystal may be unstable against one.", "The hull is built from a list of measured and predicted phases of these elements, in the same method. Most of those were relaxed by a learned potential and then loosely by DFT, which in a few left the potential's cell as it was.", "A label such as F1 counts that element's sites, in the structure's order.", "Our list of phases has no other structure of this formula, so none was compared.", "The gap of a halide in r²SCAN+rVV10 is typically 25 to 35% too narrow, by our tests.", "r²SCAN+rVV10 can choose the wrong magnetic order, or give one to a crystal that really has none."], "caution": "Some of these results are doubtful; see the notes after them.", "values": {"formation_energy_eV_per_atom": -3.7, "energy_above_hull_meV_per_atom": 0, "cohesive_energy_eV_per_atom": 5.59, "band_gap_eV": 3.61, "gap_is_direct": false, "least_direct_gap_eV": 3.71, "density_g_per_cm3": 6.34, "volume_Å3_per_atom": 18.02, "magnetic_order": "ferromagnetic", "kind_of_order_is_decided_in_this_method": false, "net_moment_μB_per_formula_unit": 7.0, "dimensions_of_bonding": 2, "is_polar": false, "nearest_neighbours_Å": {"Gd–F": 2.29, "Gd–Br": 3.03}, "neighbours": {"Gd": "7 F (1 at 2.29, 3 at 2.31 and 3 at 2.56 Å) and 3 Br at 3.03 Å", "Br": "3 Gd at 3.03 Å", "F1": "4 Gd (1 at 2.29 and 3 at 2.56 Å)", "F2": "3 Gd at 2.31 Å"}, "shortest_distances_of_other_pairs_Å": {"Gd–Gd": 3.99}, "lowest_mixture_of_other_formulas": [{"formula": "GdF3", "space_group": "Pnma", "share_of_atoms": 0.5, "formation_energy_eV_per_atom": -4.467, "structure_is_by_analogy": true}, {"formula": "GdBr2F", "space_group": "P6_3/mmc", "share_of_atoms": 0.5, "formation_energy_eV_per_atom": -2.917, "structure_is_by_analogy": true}], "energy_above_that_mixture_meV_per_atom": -8}, "structure": {"cell": {"a": 3.989, "c": 31.385}, "sites": [["Gd", "6c", 0, 0, 0.1125], ["Br", "6c", 0, 0, 0.2833], ["F", "6c", 0, 0, 0.1856], ["F", "6c", 0, 0, 0.4511]], "relaxed_in": "r²SCAN+rVV10", "before_relaxation": {"source": "a calculated one, made by putting other elements into a structure from the Materials Project or the Crystallography Open Database and relaxing it with the learned potential PET-OMat", "space_group": "R-3m", "cell": {"a": 4.051, "c": 32.584}, "sites": [["Gd", "6c", 0, 0, 0.1136], ["Br", "6c", 0, 0, 0.2801], ["F", "6c", 0, 0, 0.1847], ["F", "6c", 0, 0, 0.4505]]}}, "notes_on_the_results": {"notes": ["The lowest orders that were compared lie within 1 meV per magnetic atom of each other, so in this method the crystal would order only below about 10 K, if at all, unless other pairs of spins couple more strongly.", "Through its 3 Br and 7 F, Gd shares faces with 6 Gd, and edges with 3 Gd.", "The strongest bonds, judged by their lengths, form layers, and the shortest contact between those is Br–Br at 3.89 Å.", "The formation energy is relative to ferromagnetic hcp Gd, solid Br₂ and F₂ molecules.", "The relaxed crystal is itself among the listed phases, one from our own calculations.", "The magnetic order is undecided, since the lowest states are too close to rank with confidence.", "The band gap runs from the top of the valence bands at the zone-boundary point k = (0, 0, 1.5) in the majority spin to the bottom of the conduction bands at a point near k = (0.31, 0.31, 0) in the other. The least direct gap within one spin lies at the zone-boundary point k = (0, 0, 1.5). Here k is in the reciprocal axes of the conventional cell."]}, "run_times": {"relaxation_and_ground_state": ["r²SCAN+rVV10 single point, 10 runs (spin-polarised): from 5 s (8 atoms, 49 k-points, light settings) to 12 s (16 atoms, 32 k-points, light settings) on 4 vCPUs (AMD EPYC), summing to 82 s.", "r²SCAN+rVV10 single point, 2 runs (16 atoms, 64 k-points, spin-polarised, light settings): 6 to 7 s each on 16 vCPUs (AMD EPYC).", "r²SCAN+rVV10 relaxation, 3 runs (spin-polarised): from 9 s (8 atoms, 338 k-points, 2 steps) to 16 s (16 atoms, 169 k-points, 2 steps) on 16 vCPUs (AMD EPYC), summing to 36 s.", "r²SCAN+rVV10 single point with band energies, 2 runs (8 atoms, 338 k-points, spin-polarised): 9 s (bands at 60 k-points) and 10 s (bands at 19 k-points) on 16 vCPUs (AMD EPYC).", "Together these used 24 vCPU-minutes."]}}